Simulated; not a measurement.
{"property": "XPS core-level shifts at a defect", "host": "crystalline InGaZnO₄, with Ga and Zn ordered in rows", "formula": "InGaZnO4", "space_group": "P2/m", "defect": "Al on a site of Zn next to an interstitial F", "symbol": "Al_Zn–F_i(0)", "charge": 0, "series": ["Core-level shifts of Al in crystalline InGaZnO₄, with Ga and Zn ordered in rows", "Core-level shifts of F in crystalline InGaZnO₄, with Ga and Zn ordered in rows", "Core-level shifts of the host's atoms around a guest on a site of Zn next to an interstitial F in crystalline InGaZnO₄, with Ga and Zn ordered in rows"], "method": "Every value is calculated by DFT, and not measured, in the plane-wave PAW program VASP 6.6.1. The cell has 168 sites, on a lattice from r²SCAN in our DFT code, with one mean-value k-point, a cutoff of 410 eV, a finer grid for the density than usual and the PAW files Al_GW, F, Ga_d_GW, In_d, O and Zn. The start is the lowest state of this charge in an earlier search of many sites, shapes and spins, in r²SCAN and HSE06. Its relaxation is in the meta-GGA r²SCAN, as a closed shell. That state's bonds, charges and core levels are used to choose at most three atoms, within 5.5 Å of the defect. On that structure, r²SCAN, the screened hybrid HSE06 and the GGA PBEsol give each one's binding energy as the difference of two total energies (ΔSCF), without and with a whole core hole. Its electron leaves the cell, the valence electrons relax, and the atoms and the other core electrons are held. The hole has no spin, and there is no spin–orbit coupling. Such an energy holds a constant of the PAW file, so only its shift is given, from a reference in the same supercell. Our own code aligns each cell with the perfect one by its far atoms' core levels, and takes out the potential of a charged defect's images, as Kumagai and Oba's point charges (Phys. Rev. B 89, 195205) in the crystal's calculated static permittivity. Bader charges are from critic2, with the smooth valence density summed in the whole density's basins, so they can differ from all-electron ones. The warm-ups start from neutral atoms' density, which in a charged cell draws a harmless warning from VASP's mixer (BRMIX).", "definitions": "A positive shift is to a higher binding energy. It's that between two peaks of one sample, with one Fermi level, in the limit of few defects. A defect that moves the Fermi level also moves all the peaks together, which isn't counted. A charged defect's own potential is counted, with no screening by free carriers or by a nearby defect of the other sign. The initial-state part is from the Kohn–Sham core level in the ground state, and the screening part is the rest, which is negative where the electrons screen the hole better than at the reference. The final state is the one that an SCF with a closed shell reached, and there are no satellites, widths or intensities. Few atoms lie beside a dilute defect, so a shift doesn't show that its peak could be seen. A small v is a vacancy.", "lab_check": "This method missed its lab check, whose mark was a mean miss of 25%. On 36 shifts of a host's atom with one or two known bonds changed, r²SCAN's mean miss was 0.63 eV, or 56% of the measured shifts' mean size (59% in HSE06 and 52% in PBEsol). Of the 34 that were measured at 0.3 eV or more, it gave 33 the right sign and 1 almost no shift, but it gave the smaller shift of Si–H in silicon the wrong sign. All are lines of O, C, Si, Ge or As, so no metal's line was checked, and none was measured at a lone defect in a bulk crystal. They are of the same bond at a surface, at an interface or in a film, where its strain, screening and charge differ. Our shift was too large in 13 of the 14 where our defect was charged (mostly O–H), and too small in 15 of the 22 where it was neutral. On 6 shifts between two forms of a guest, mostly in heavily doped or implanted samples, r²SCAN's mean miss was 2.55 eV (89%), with every sign right. Most of that miss is from two shifts in SiO₂ between forms of opposite charge, which it made about 2.5 times too large.", "known_error": "In our tests in r²SCAN, a cell about twice as large moved 35 shifts at 16 charged defects by a mean 0.02 eV (1.5% of their mean size) and at most 0.08, and 12 shifts at 6 neutral ones by a mean 0.04 eV (6%) and at most 0.15, at a deep defect in silicon. A cutoff of 600 eV with harder PAW files for the light elements moved 20 shifts by a mean 0.01 eV (0.7%). Like atoms' core levels in the perfect cells differ by up to 0.04 eV, and mostly by under 0.01, so a shift of under 0.1 eV means little. Searching 61 defects again, with three times the random moves, found a lower state at 7 of their 183 stable charges (4%).", "notes": ["In our tests on a few gas molecules, the frozen core of this PAW file for Al put two Al 2p shifts a mean 0.15 eV (12%) off all-electron ΔSCF's in PySCF."], "lines": [{"line": "Al 2p", "atom": "Al1", "which": "the defect's own Al", "neighbours_in_r²SCAN": "5 O at 1.79 to 2.15 Å and 1 F at 1.83 Å", "Bader_charge_in_r²SCAN_e": 2.53, "against": "the line of Al_Ga(0) in the same crystal", "shift_eV": {"r²SCAN": -0.13, "HSE06": -0.15, "PBEsol": -0.15}, "agreement_between_methods": "The three methods agree on the sign. They span 0.02 eV, or 14% of their mean size.", "parts_in_r²SCAN_eV": {"initial_state": -0.19, "screening": 0.06}, "alignment_and_images_included_in_r²SCAN_eV": 0.07, "reference_sites_in_r²SCAN": [{"neighbours": "5 O at 1.80 to 2.08 Å", "Bader_charge_e": 2.5}]}, {"line": "F 1s", "atom": "F2", "which": "the defect's own F", "neighbours_in_r²SCAN": "1 Al at 1.83 Å, 1 Ga at 1.90 Å, 1 Zn at 2.11 Å and 3 O at 2.28 to 2.33 Å", "Bader_charge_in_r²SCAN_e": -0.83, "against": "the line of F_O(+1) in the same crystal", "shift_eV": {"r²SCAN": -0.58, "HSE06": -0.63, "PBEsol": -0.41}, "agreement_between_methods": "The three methods agree on the sign. They span 0.22 eV, or 41% of their mean size.", "parts_in_r²SCAN_eV": {"initial_state": -1.19, "screening": 0.61}, "alignment_and_images_included_in_r²SCAN_eV": -0.21, "reference_sites_in_r²SCAN": [{"neighbours": "1 Zn at 2.15 Å, 3 In at 2.29 to 2.31 Å and 1 O at 2.78 Å", "Bader_charge_e": -0.81}]}, {"line": "O 1s", "atom": "O3", "which": "the O whose bonds the defect changes most, or one of several such, which is on or near a site of its own, 1.8 Å from the nearest part of the defect", "neighbours_in_r²SCAN": "1 Al at 1.79 Å, 1 Ga at 1.79 Å, 1 Zn at 2.10 Å and 1 F at 2.30 Å", "Bader_charge_in_r²SCAN_e": -1.42, "against": "the line of O on the same kind of site in the perfect crystal", "shift_eV": {"r²SCAN": -1.1, "HSE06": -1.14, "PBEsol": -1.06}, "shift_from_the_mean_line_of_all_its_sites_eV": {"r²SCAN": -0.83, "HSE06": -0.87, "PBEsol": -0.8}, "agreement_between_methods": "The three methods agree on the sign. They span 0.08 eV, or 7% of their mean size.", "parts_in_r²SCAN_eV": {"initial_state": -1.41, "screening": 0.31}, "alignment_and_images_included_in_r²SCAN_eV": 0.06, "reference_sites_in_r²SCAN": [{"share": 0.25, "neighbours": "2 Ga at 1.88 to 2.15 Å and 2 Zn at 1.97 to 1.98 Å", "Bader_charge_e": -1.3, "shift_from_the_mean_eV": 0.07}, {"is_this_atom's": true, "share": 0.25, "neighbours": "2 Ga at 1.89 to 1.90 Å and 2 Zn at 1.99 to 2.34 Å", "Bader_charge_e": -1.3, "shift_from_the_mean_eV": 0.27}, {"share": 0.25, "neighbours": "1 Zn at 1.98 Å and 3 In at 2.15 to 2.17 Å", "Bader_charge_e": -1.28, "shift_from_the_mean_eV": -0.24}, {"share": 0.25, "neighbours": "1 Ga at 1.94 Å and 3 In at 2.21 to 2.23 Å", "Bader_charge_e": -1.3, "shift_from_the_mean_eV": -0.1}]}], "structure_in_r²SCAN": {"shape": "One Al lies on a 5-fold site of Zn, with 5 O at 1.79 to 2.15 Å and 1 F at 1.83 Å. One F lies between the sites, with 1 Al at 1.83 Å, 1 Ga at 1.90 Å, 1 Zn at 2.11 Å and 3 O at 2.28 to 2.33 Å. Those two atoms are 1.83 Å apart. Of the host's other atoms, these have drawn apart: Ga–O from 1.89 to 3.03 Å.", "largest_force_eV_per_Å": 0.03, "triplet_above_the_closed_shell_at_this_structure_and_k_point_eV": 2.62, "nearest_and_most_shifted_atoms": {"columns": "atom, x, y and z (Å from the defect's middle), Bader charge (e), and initial-state shift (eV; Al 2p, F 1s, Ga 2p, O 1s and Zn 2p) from its own site in the perfect crystal, or for one of the defect's own atoms from its reference", "rows": ["Al1 0.845 -0.353 0.020 +2.53 -0.19", "F2 -0.845 0.353 -0.020 -0.83 -1.19", "O3 -0.142 -1.790 0.420 -1.42 -1.41", "O4 2.496 -1.161 0.228 -1.43 -0.13", "O5 0.828 -0.380 -1.864 -1.39 +0.05", "O6 1.109 1.497 0.259 -1.42 -0.50", "Ga7 -2.670 -0.167 0.012 +1.95 +0.23", "Zn8 -0.785 2.465 -0.024 +1.38 -0.14", "O9 0.957 -0.256 2.163 -1.35 +0.04", "O10 -2.728 1.703 0.256 -1.30 -0.36", "O11 -2.520 -0.390 -1.884 -1.29 +0.19", "O12 -2.474 -0.416 2.009 -1.30 +0.30", "O13 -0.857 2.489 -2.010 -1.27 +0.08", "Zn14 -0.747 -1.412 2.396 +1.35 -0.15", "O15 -0.701 2.520 2.184 -1.30 +0.19", "Ga16 2.521 -1.268 2.488 +1.92 +0.15", "Ga17 -0.743 -3.413 -0.024 +1.92 -0.34", "O18 -0.883 -3.390 2.317 -1.32 -0.59", "O19 -4.224 2.521 2.249 -1.31 -0.34"]}, "references": {"Al_Ga(0)": "One Al lies on a 5-fold site of Ga, with 5 O at 1.80 to 2.08 Å.", "F_O(+1)": "One F lies on a 4-fold site of O, with 1 Zn at 2.15 Å, 3 In at 2.29 to 2.31 Å and 1 O at 2.78 Å. The site of O that holds F is of kind 3 of 4, which has 1 Zn at 1.98 Å and 3 In at 2.15 to 2.17 Å in the perfect crystal."}, "primitive_cell_Å": ["6.6346 0.0248 0.0275", "-1.6479 2.8543 0.0000", "1.6985 0.9806 8.6074"], "supercell_matrix": [[-2, -3, 1], [0, 3, -1], [-1, -3, -1]], "nearest_image_Å": 13.2}, "run_times": ["r²SCAN relaxation in VASP, with core levels and a triplet's single point, 3 runs (168 to 169 atoms): 2,486 to 3,416 s each on 16 vCPUs (AMD EPYC, Intel Xeon).", "r²SCAN relaxation of the perfect cell in VASP, with core levels (168 atoms): 1,183 s on 16 vCPUs (AMD EPYC).", "r²SCAN single point in VASP, and its Bader charges in critic2, 4 runs (168 to 169 atoms): 760 to 2,739 s each on 16 vCPUs (AMD EPYC).", "r²SCAN single points without a core hole and with each, in VASP, from a semilocal warm-up, 4 runs (168 to 169 atoms): 1,199 to 2,821 s each on 16 vCPUs (AMD EPYC, Intel Xeon).", "HSE06 single point without a core hole, in VASP, from a semilocal warm-up, 4 runs (168 to 169 atoms): 3,190 to 5,545 s each on 16 vCPUs (AMD EPYC).", "HSE06 single point with a core hole, in VASP, from a semilocal warm-up, 9 runs (168 to 169 atoms): 2,708 to 3,719 s each on 16 vCPUs (AMD EPYC, Intel Xeon).", "PBEsol single points without a core hole and with each, in VASP, from a semilocal warm-up, 4 runs (168 to 169 atoms): 424 to 3,202 s each on 16 vCPUs (AMD EPYC).", "PBEsol single point without a core hole, in VASP, from a semilocal warm-up (168 atoms): 293 s on 16 vCPUs (AMD EPYC)."]}